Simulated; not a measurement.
{"formula": "ScMg3Ni4", "space_group": "P4/mmm", "property": "plasma frequency and Fermi velocity", "method": {"name": "r²SCAN", "program": "The DFT code and BoltzTraP2 26.3.1", "known_error": "In our tests on 28 metals, its plasma frequencies missed the measured ones by 13% in the median and were mostly too high, most of all in the magnets Fe and FeSn, at 1.7 and 2.6 times the measured."}, "notes": ["BoltzTraP2 interpolated the bands from 1144 irreducible k-points. The sums over the Fermi surface are at 300 K, without spin–orbit coupling. The plasma frequency is Drude's, unscreened. All electrons are taken to have one mean free path λ, which isn't calculated. Correlations that make electrons heavier are left out.", "These are the figures of the magnetic order that is given, and can change much with that order."], "caution": "The crystal's structure or ground state is in some doubt; see the notes after the results.", "values": {"plasma_frequency_eV": 5.01, "rms_fermi_velocity_1e5_m_per_s": 5.72, "resistivity_times_mean_free_path_1e-16_ohm_m2": 12.3, "lowest_plasma_frequency_eV": 4.93, "highest_plasma_frequency_eV": 5.16, "resistivity_times_mean_free_path_along_best_axis_1e-16_ohm_m2": 12.2, "resistivity_times_mean_free_path_along_worst_axis_1e-16_ohm_m2": 12.3, "spin_polarisation_of_current_percent": 60}, "structure": {"cell": {"a": 3.087, "c": 11.989}, "sites": [["Sc", "1a", 0, 0, 0], ["Mg", "1b", 0, 0, 0.5], ["Mg", "2g", 0, 0, 0.2543], ["Ni", "2h", 0.5, 0.5, 0.1267], ["Ni", "2h", 0.5, 0.5, 0.3765]], "relaxed_in": "r²SCAN", "starting_structure": "a calculated one from the Alexandria database"}, "ground_state": {"method": "r²SCAN", "program": "dft", "energy_above_hull_meV_per_atom": 101, "magnetic_order": "ferromagnetic"}, "notes_on_the_results": {"notes": ["The plasma frequency is 4.93 eV in the ab plane and 5.16 along c, with a root mean square of 5.01.", "The resistivity times λ is 12.3 × 10⁻¹⁶ Ω m² in the ab plane and 12.2 along c, with a harmonic mean of 12.3.", "The mean plasma frequency is 4.47 eV for the majority spin and 2.25 eV for the minority spin, which add in squares. In these sums the two spins have 0.22 and 0.20 states per eV and atom, with root-mean-square velocities of 7.01 and 3.75 × 10⁵ m/s. With one relaxation time, the current's spin polarisation is 60%, in favour of the majority spin.", "The remaining notes are on the crystal's structure and ground state.", "DFT often gives a metal weak moments that the real one lacks, so this one's may not be real."]}, "run_times": {"this_property": ["r²SCAN single point with band energies, 8 runs (8 atoms, 968 k-points, spin-polarised): from 18 s (bands at 84 k-points) to 31 s (bands at 320 k-points) on 16 vCPUs (Intel Xeon), summing to 3.1 min.", "BoltzTraP2, band interpolation and Boltzmann transport, 4 runs (8 atoms): from 19 s (16 bands, 432 irreducible k-points) to 35 s (16 bands, 1,144 irreducible k-points) on 4 vCPUs (AMD EPYC), summing to 95 s.", "Together these used 56 vCPU-minutes."]}}